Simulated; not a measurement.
{"formula": "LaYRhPd", "space_group": "F-43m", "property": "plasma frequency and Fermi velocity", "method": {"name": "r²SCAN", "program": "The DFT code and BoltzTraP2 26.3.1", "known_error": "In our tests on 28 metals, its plasma frequencies missed the measured ones by 13% in the median and were mostly too high, most of all in the magnets Fe and FeSn, at 1.7 and 2.6 times the measured."}, "notes": ["BoltzTraP2 interpolated the bands from 84 irreducible k-points. The sums over the Fermi surface are at 300 K, without spin–orbit coupling. The plasma frequency is Drude's, unscreened. All electrons are taken to have one mean free path λ, which isn't calculated. Correlations that make electrons heavier are left out."], "structure": {"cell": {"a": 7.089}, "sites": [["La", "4a", 0, 0, 0], ["Y", "4b", 0.5, 0.5, 0.5], ["Rh", "4c", 0.25, 0.25, 0.25], ["Pd", "4d", 0.75, 0.75, 0.75]], "relaxed_in": "r²SCAN", "starting_structure": "a calculated one from the Alexandria database"}, "values": {"plasma_frequency_eV": 5.24, "rms_fermi_velocity_1e5_m_per_s": 6.74, "resistivity_times_mean_free_path_1e-16_ohm_m2": 12.2}, "ground_state": {"method": "r²SCAN", "program": "dft", "energy_above_hull_meV_per_atom": 94, "magnetic_order": "none"}, "notes_on_the_results": {"notes": ["On their own k-mesh, these sums have 0.51 states per eV and atom at the Fermi level."]}, "run_times": {"this_property": ["r²SCAN single point with band energies, 3 runs (4 atoms, 8×8×8 k-mesh): from 5 s (bands at 35 k-points) to 13 s (bands at 84 k-points) on 4 vCPUs, summing to 29 s.", "BoltzTraP2, band interpolation and Boltzmann transport, 2 runs (4 atoms, 2 bands): 7 s (35 irreducible k-points) and 7 s (84 irreducible k-points) on 4 vCPUs (AMD EPYC).", "Together these used 2.9 vCPU-minutes."]}}